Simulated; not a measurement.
{"formula": "Y8Cu", "space_group": "P-62m", "property": "a calculation that gave no result", "of": {"calculation": "the spins' linear response", "settings": {"transition": "Néel", "functional": "r2SCAN"}}, "method": {"name": "the spins' linear response, for the crystal as relaxed in r²SCAN", "program": "dft"}, "notes": ["The remaining notes are on the crystal's structure and ground state.", "r²SCAN can give a metal moments that are too large, or that the real one lacks, and can choose the wrong order."], "structure": {"cell": {"a": 9.318, "c": 3.651}, "sites": [["Y", "2c", "1/3", "2/3", 0], ["Y", "3f", 0.2451, 0, 0], ["Y", "3g", 0.6102, 0, 0.5], ["Cu", "1b", 0, 0, 0.5]], "relaxed_in": "r²SCAN", "starting_structure": "a calculated one from the Open Quantum Materials Database"}, "ground_state": {"method": "r²SCAN", "program": "dft", "energy_above_hull_meV_per_atom": 21, "magnetic_order": "antiferromagnetic"}, "notes_on_the_results": {"notes": ["The calculation in r²SCAN gave no ordering temperature. The response couldn't be completed, as happens where a moment dies on the finer mesh or the state is unstable, so there are no values."]}, "run_times": {"this_calculation": ["r²SCAN single point (9 atoms, 72 k-points, spin-polarised, light settings): 20 s on 4 vCPUs (AMD EPYC).", "r²SCAN single point with exchange couplings, stopped by an error (9 atoms, 378 k-points, spin-polarised): 1.9 min on 16 vCPUs (AMD EPYC).", "Together these used 31 vCPU-minutes."]}}